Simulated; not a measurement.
{"formula": "LaIn3S6", "space_group": "P2_1/m", "property": "phonon spectrum", "method": {"name": "harmonic phonons by finite displacements in r²SCAN", "program": "The DFT code for the forces and phonopy 4.13 for the interpolation, with our own scripts for the force constants and sums", "known_error": "In our tests of r²SCAN on insulators without moments, the highest optical frequency at Γ, without any longitudinal shift, was typically 1.3% from the measured one (91 crystals) and the entropy at 298 K 1.2% (62), with nine in ten within about 6 and 4%, but one soft polar mode was 30% too low."}, "notes": ["The force constants are from frozen waves at 8 distinct wavevectors, on a superlattice that is at least 7 Å across.", "The LO–TO splitting is from Born charges and ε∞ found by perturbation theory with r²SCAN.", "On a superlattice under 10 Å across the displacements may be off by 5% or more, since it has few of the long waves on which they rest.", "The sums over the modes are given whether or not the crystal survives to each temperature, and leave out anharmonicity and thermal expansion.", "An instability between the calculated wavevectors could be missed, as could a weak one to a uniform strain.", "The Debye temperature is that of a Debye spectrum with the same mean frequency, and can lie far from the usual one, which rests on the sound waves.", "The dispersion's lines are in the reciprocal axes of the conventional cell, and run from Γ up to the wave that doubles the primitive cell. A point with * is interpolated, which is least sure for the lowest branches, and can make a real mode imaginary. At ζ = 0 the longitudinal modes have their shift for that direction. On a superlattice under 10 Å across, a low mode with * can be off by half or more, as one was in our test of HfVGe.", "Wavevectors q are in the reciprocal axes of the conventional cell.", "The remaining notes are on the crystal's structure and ground state.", "The gap in r²SCAN is typically 20 to 30% too narrow, by our tests."], "values": {"has_imaginary_modes": false, "highest_frequency_cm-1": 335, "optical_frequencies_at_gamma_cm-1": [45, 50, 55, 57, 60, 66, 68, 68, 71, 76, 79, 83, 85, 93, 112, 116, 118, 127, 134, 137, 144, 145, 168, 172, 172, 177, 179, 184, 188, 195, 196, 199, 202, 210, 218, 218, 223, 225, 231, 231, 244, 249, 251, 253, 257, 267, 268, 275, 275, 281, 291, 295, 296, 300, 310, 323, 333], "frequencies_at_zone_boundary_cm-1": {"q = (0, 0, 1/2)": [27, 34, 34, 38, 47, 52, 58, 59, 65, 66, 67, 70, 75, 80, 84, 86, 94, 98, 114, 117, 133, 136, 144, 144, 157, 164, 170, 172, 173, 184, 185, 188, 198, 202, 205, 209, 218, 219, 221, 226, 226, 228, 233, 242, 255, 255, 258, 266, 270, 273, 274, 281, 285, 285, 296, 300, 308, 310, 328, 330], "q = (1/2, 0, 0)": [29, 38, 39, 39, 48, 50, 57, 60, 66, 69, 70, 72, 73, 76, 76, 86, 88, 88, 107, 120, 135, 136, 144, 145, 156, 157, 178, 180, 180, 180, 186, 191, 192, 195, 200, 208, 213, 218, 219, 223, 227, 228, 237, 250, 255, 255, 258, 265, 271, 274, 278, 279, 287, 289, 294, 299, 307, 307, 330, 335], "q = (1/2, 0, 1/2)": [34, 39, 40, 44, 49, 52, 54, 55, 57, 65, 66, 75, 76, 77, 82, 88, 93, 98, 116, 118, 121, 139, 145, 149, 154, 162, 172, 181, 181, 181, 184, 186, 192, 199, 202, 210, 211, 212, 221, 222, 227, 232, 236, 250, 254, 256, 256, 266, 269, 272, 275, 284, 289, 289, 295, 303, 305, 306, 326, 332], "q = (0, 1/2, 0)": [55, 55, 62, 62, 68, 68, 71, 71, 80, 80, 82, 82, 89, 89, 98, 98, 114, 114, 134, 134, 147, 147, 153, 153, 161, 161, 172, 172, 183, 183, 198, 198, 200, 200, 208, 208, 215, 215, 231, 231, 250, 250, 253, 253, 258, 258, 262, 262, 281, 281, 287, 287, 297, 297, 303, 303, 307, 307, 320, 320], "q = (0, 1/2, 1/2)": [56, 56, 62, 62, 72, 72, 74, 74, 79, 79, 82, 82, 87, 87, 93, 93, 118, 118, 132, 132, 143, 143, 154, 154, 164, 164, 176, 176, 181, 181, 194, 194, 200, 200, 209, 209, 214, 214, 230, 230, 246, 246, 255, 255, 259, 259, 267, 267, 279, 279, 287, 287, 294, 294, 305, 305, 307, 307, 320, 320], "q = (1/2, 1/2, 0)": [56, 56, 63, 63, 71, 71, 72, 72, 77, 77, 82, 82, 88, 88, 95, 95, 117, 117, 138, 138, 143, 143, 150, 150, 164, 164, 173, 173, 188, 188, 194, 194, 198, 198, 210, 210, 213, 213, 228, 228, 251, 251, 254, 254, 258, 258, 267, 267, 281, 281, 285, 285, 296, 296, 302, 302, 308, 308, 320, 320], "q = (1/2, 1/2, 1/2)": [57, 57, 62, 62, 69, 69, 73, 73, 77, 77, 83, 83, 88, 88, 97, 97, 117, 117, 137, 137, 139, 139, 151, 151, 163, 163, 178, 178, 186, 186, 196, 196, 197, 197, 205, 205, 214, 214, 237, 237, 245, 245, 253, 253, 260, 260, 264, 264, 282, 282, 286, 286, 296, 296, 303, 303, 307, 307, 321, 321]}, "dispersion_cm-1": {"(ζ, 0, 0)": {"ζ = 0": [0, 0, 0, 45, 50, 55, 57, 61, 66, 68, 68, 71, 76, 79, 83, 85, 93, 112, 116, 118, 127, 134, 137, 144, 147, 169, 172, 172, 179, 184, 184, 188, 196, 199, 202, 209, 210, 218, 218, 225, 231, 231, 244, 248, 251, 253, 257, 267, 268, 274, 275, 280, 290, 291, 295, 299, 301, 310, 333, 333], "ζ = 1/4*": [17, 21, 38, 47, 47, 48, 56, 60, 62, 65, 69, 73, 74, 76, 81, 87, 95, 99, 112, 122, 128, 135, 136, 148, 152, 165, 174, 174, 180, 182, 184, 189, 198, 198, 199, 209, 211, 218, 218, 224, 229, 231, 238, 250, 253, 254, 256, 266, 269, 275, 277, 280, 288, 291, 294, 299, 303, 309, 331, 335], "ζ = 1/2": [29, 38, 39, 39, 48, 50, 57, 60, 66, 69, 70, 72, 73, 76, 76, 86, 88, 88, 107, 120, 135, 136, 144, 145, 156, 157, 178, 180, 180, 180, 186, 191, 192, 195, 200, 208, 213, 218, 219, 223, 227, 228, 237, 250, 255, 255, 258, 265, 271, 274, 278, 279, 287, 289, 294, 299, 307, 307, 330, 335]}, "(0, ζ, 0)": {"ζ = 0": [0, 0, 0, 47, 50, 55, 57, 61, 66, 68, 68, 71, 76, 80, 83, 85, 93, 112, 116, 118, 127, 134, 137, 144, 145, 168, 172, 173, 177, 179, 184, 195, 196, 199, 202, 209, 212, 218, 223, 225, 231, 231, 244, 244, 249, 251, 257, 264, 267, 275, 275, 281, 291, 295, 296, 301, 310, 317, 323, 333], "ζ = 1/4*": [36, 45, 52, 55, 59, 65, 67, 73, 76, 85, 87, 88, 92, 95, 98, 100, 111, 115, 119, 129, 133, 134, 140, 144, 145, 150, 171, 177, 178, 183, 191, 193, 200, 204, 208, 213, 217, 222, 230, 234, 239, 242, 246, 252, 254, 260, 265, 265, 266, 279, 282, 285, 288, 294, 296, 296, 299, 312, 321, 324], "ζ = 1/2": [55, 55, 62, 62, 68, 68, 71, 71, 80, 80, 82, 82, 89, 89, 98, 98, 114, 114, 134, 134, 147, 147, 153, 153, 161, 161, 172, 172, 183, 183, 198, 198, 200, 200, 208, 208, 215, 215, 231, 231, 250, 250, 253, 253, 258, 258, 262, 262, 281, 281, 287, 287, 297, 297, 303, 303, 307, 307, 320, 320]}, "(0, 0, ζ)": {"ζ = 0": [0, 0, 0, 45, 50, 55, 58, 61, 66, 68, 68, 71, 76, 79, 85, 89, 93, 112, 116, 120, 128, 134, 140, 144, 145, 170, 172, 172, 179, 184, 188, 190, 195, 199, 202, 209, 218, 218, 218, 225, 231, 231, 236, 244, 251, 253, 257, 267, 268, 268, 275, 281, 290, 291, 295, 296, 307, 310, 326, 333], "ζ = 1/4*": [16, 18, 33, 41, 50, 51, 54, 61, 65, 65, 67, 75, 76, 79, 85, 85, 94, 106, 112, 120, 133, 136, 140, 144, 151, 169, 170, 172, 176, 184, 187, 189, 198, 198, 205, 209, 217, 219, 219, 225, 228, 230, 235, 243, 254, 255, 257, 266, 269, 270, 275, 282, 286, 288, 295, 299, 307, 310, 326, 332], "ζ = 1/2": [27, 34, 34, 38, 47, 52, 58, 59, 65, 66, 67, 70, 75, 80, 84, 86, 94, 98, 114, 117, 133, 136, 144, 144, 157, 164, 170, 172, 173, 184, 185, 188, 198, 202, 205, 209, 218, 219, 221, 226, 226, 228, 233, 242, 255, 255, 258, 266, 270, 273, 274, 281, 285, 285, 296, 300, 308, 310, 328, 330]}}, "density_of_states": {"bin_width_cm-1": 20, "percent_of_modes": [0, 1, 7, 9, 8, 5, 5, 6, 4, 9, 7, 6, 8, 7, 9, 5, 3]}, "mean_frequency_cm-1": 181, "mean_frequency_by_element_cm-1": {"La": 113, "In": 109, "S": 227}, "debye_temperature_of_the_mean_frequency_K": 346, "widest_gap_cm-1": 0, "zero_point_energy_meV_per_atom": 33.6, "vibrational_free_energy_meV_per_atom": {"50 K": 33, "100 K": 29, "200 K": 10, "298 K": -19, "600 K": -151, "1000 K": -386}, "vibrational_entropy_J_per_K_mol_atoms": {"50 K": 4.0, "100 K": 11.4, "200 K": 24.1, "298 K": 33.0, "600 K": 49.8, "1000 K": 62.3}, "isochoric_heat_capacity_J_per_K_mol_atoms": {"50 K": 7.0, "100 K": 14.8, "200 K": 21.3, "298 K": 23.1, "600 K": 24.5, "1000 K": 24.8}, "isochoric_specific_heat_at_298_K_J_per_g_K": 0.343, "mean_on_site_force_constant_N_per_m": {"La": 124, "In": 109, "S": 106}, "rms_displacement_along_one_axis_at_298_K_Å": {"La": 0.09, "In": 0.11, "S": 0.099}, "rms_displacement_along_one_axis_at_0_K_Å": {"La": 0.036, "In": 0.042, "S": 0.052}, "rms_displacement_by_axis_at_298_K_Å": {"La": {"a": 0.092, "b": 0.077, "c": 0.097}, "In": {"a": 0.109, "b": 0.098, "c": 0.126}, "S": {"a": 0.098, "b": 0.095, "c": 0.102}}}, "structure": {"cell": {"a": 11.044, "b": 3.921, "c": 11.359, "beta": 113.07}, "sites": [["La", "2e", 0.2094, 0.25, 0.0591], ["In", "2e", 0.3331, 0.25, 0.4487], ["In", "2e", 0.6015, 0.25, 0.1705], ["In", "2e", 0.9814, 0.25, 0.7028], ["S", "2e", 0.1028, 0.25, 0.4513], ["S", "2e", 0.2389, 0.25, 0.7923], ["S", "2e", 0.5585, 0.25, 0.3928], ["S", "2e", 0.5801, 0.25, 0.9246], ["S", "2e", 0.7555, 0.25, 0.7307], ["S", "2e", 0.9634, 0.25, 0.1074]], "relaxed_in": "r²SCAN", "starting_structure": "a calculated one from the Alexandria database"}, "ground_state": {"method": "r²SCAN", "program": "dft", "energy_above_hull_meV_per_atom": 31, "magnetic_order": "none"}, "notes_on_the_results": {"notes": ["The optical frequencies at Γ are without the shift of the longitudinal modes, which takes none above the highest.", "The zone's boundary is listed only where a wave doubles the cell. The softest mode there has 38% of its kinetic energy on In, 33% on La and 29% on S, and moves the atoms mostly along b.", "The spectrum has no gap wider than 6 cm⁻¹."]}, "run_times": {"this_property": ["r²SCAN single point, 161 runs: from 14 s (20 atoms, 96 k-points) to 67 s (40 atoms, 48 k-points) on 16 vCPUs (AMD EPYC), summing to 1.7 h.", "r²SCAN DFPT permittivity and Born charges with their ground state (20 atoms, 40 k-points, 120-point k-mesh for the density and further k-points of its own for the field's response): 2.3 min on 16 vCPUs (AMD EPYC).", "phonopy, phonon spectrum and thermal properties from given force constants (20 atoms): 5 s on 4 vCPUs (AMD EPYC).", "phonopy, phonon density of states from given force constants (20 atoms): 3 s on 4 vCPUs (AMD EPYC).", "phonopy, phonon dispersion from given force constants (20 atoms): 2 s on 4 vCPUs (AMD EPYC).", "Together these used 28 vCPU-hours."]}}